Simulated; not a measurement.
{"formula": "Ca2NiIO6", "space_group": "P2_1/c", "property": "orbital make-up of the electronic states", "method": {"name": "r²SCAN+U (U = 2.4 eV on Ni), with Löwdin's projections of the states", "program": "our DFT code", "known_error": "In our tests on eleven compounds of Cr to Ni, VASP's U, which acts on other orbitals than our DFT code's, gave the d states 1 to 9 points more of the valence edge, in one made the lowest empty state another band's, and moved the d states' centre up by up to 0.4 eV and the anion's p down by up to 0.6 in the five where those were compared, while another choice of orbitals often changes a share by 10 to 60% of itself."}, "notes": ["Our DFT code projects the states on free atoms' orbitals, made orthogonal by Löwdin's method, and our own script averages over energy, so counts and shares are approximate.", "A shell's centre is the mean energy of the middle 80% of its filled states, over all its element's atoms, and its marks are the means around their 10% and 90% points. Its count includes its share of the bonds, so a formally empty shell has one too.", "What a shell has below the lowest energy that is counted, as in the 2s bands of N, O and F, is left out, so its count can be short.", "Energies are from the Fermi level, and states are counted down to −12 eV. A shell may have gaps between its marks, so its centre is a mean and needn't be a level. Weight in a distant band can pull a mark far out, and the centre too.", "The U lowers the filled states of the shell that it acts on and raises the empty ones, so these figures depend on its size.", "Densities of states are of both spins, and are converged to about 5%, except beside narrow peaks and in dips. Those at the Fermi level are averaged over about 0.1 eV, so beside a steep edge they take in its tail.", "The rest of the states lies in shells that aren't named, such as most elements' outer s, or in no orbital, as between the atoms. Most metals' empty p shells aren't projected on, so their neighbours' counts and shares take in part of that weight.", "The empty d shell of Ca is projected on for the shares, and not for the counts.", "The d shell of Ca is wide enough to take in part of the neighbours' states, so its weight at the Fermi level can be too high.", "These states are calculated without spin–orbit coupling, which would split I 5p.", "The remaining notes are on the crystal's structure and ground state.", "r²SCAN+U can choose the wrong magnetic order, or give one to a crystal that really has none."], "caution": "The crystal's structure or ground state is in some doubt; see the notes after the results.", "structure": {"cell": {"a": 5.461, "b": 5.644, "c": 9.463, "beta": 124.67}, "sites": [["Ca", "4e", 0.233, 0.0566, 0.748], ["Ni", "2a", 0, 0, 0], ["I", "2d", 0.5, 0, 0.5], ["O", "4e", 0.1581, 0.1973, 0.4524], ["O", "4e", 0.2542, 0.7098, 0.4477], ["O", "4e", 0.3516, 0.0337, 0.2543]], "relaxed_in": "r²SCAN+U (U = 2.4 eV on Ni)", "starting_structure": "a calculated one from the Alexandria database"}, "values": {"filled_shells": {"Ni 3d": {"electrons_per_atom": 8.2, "centre_eV": -3.98, "lower_mark_eV": -6.1, "upper_mark_eV": -2.3}, "I 5p": {"electrons_per_atom": 1.8, "centre_eV": -8.01, "lower_mark_eV": -8.5, "upper_mark_eV": -5.9}, "O 2p": {"electrons_per_atom": 5.1, "centre_eV": -4.06, "lower_mark_eV": -7.2, "upper_mark_eV": -2.4}}, "states_at_the_fermi_level_per_eV_per_atom": 0.081, "mean_states_per_eV_per_atom_in_ranges_from_the_fermi_level": {"−1.5 to 0 eV": 0.067, "−0.3 to 0 eV": 0.24, "0 to 0.3 eV": 0.044, "0 to 1.5 eV": 0.067}, "shares_at_the_fermi_level_percent": {"O 2p": 62, "Ni 3d": 6, "Ca 3d": 2, "the rest": 30}, "states_at_the_fermi_level_per_eV_per_atom_of_its_element": {"Ca 3d": 0.006, "Ni 3d": 0.051, "I 5p": 0.001, "O 2p": 0.084}}, "ground_state": {"method": "r²SCAN+U", "program": "our DFT code", "energy_above_hull_meV_per_atom": 116, "magnetic_order": "ferromagnetic"}, "notes_on_the_results": {"notes": ["Within 1.5 eV of the Fermi level the density of states, per eV and atom and averaged over about 0.1 eV, is highest (0.30) at −0.25 eV. It stays above half of that from −0.38 to −0.08 eV. Unaveraged, it is under 0.002, as in a gap or a very light band, from about −1.82 to −0.72 eV.", "The remaining notes are on the crystal's structure and ground state.", "The electrons with a U may settle in several states, and this is the lowest that a search found in this cell.", "The crystal comes out as a metal with its U, which suits insulators: a U favours moments, and an order of charges or orbitals that would open a gap can be missed."]}, "run_times": {"this_property": ["Our DFT code, r²SCAN+U single point with density of states, 2 runs (20 atoms, 245 k-points, 1,296-point k-mesh for the density of states, spin-polarised): 3.0 to 4.0 min each on 16 vCPUs (Intel Xeon).", "Of these, the runs added for the analysis of the shells (methods run: r²SCAN+U) used 48 vCPU-minutes.", "Of these, the runs added for the analysis of the Fermi level (methods run: r²SCAN+U) used 65 vCPU-minutes.", "A calculation may also rest on runs that weren't added for it."]}}